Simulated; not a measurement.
{"formula": "AcCuIrO5", "space_group": "P-1", "property": "effective masses", "method": {"name": "r²SCAN without spin–orbit coupling or phonons, as the bare bands' conductivity masses, averaged over each edge's carriers at 300 K", "program": "The DFT code and BoltzTraP2 26.3.1", "known_error": "We have no test on magnets or on bands as narrow as its electrons', whose masses depend strongly on the functional, and whose real carriers often hop as small polarons."}, "notes": ["A carrier's mass is the harmonic mean over directions.", "The distance to the next band is the least at one k-point, among the states within 0.1 eV of the edge.", "Spin–orbit coupling on its heavy atoms can change the masses markedly.", "The moments are held in their order, which a real crystal may have lost at 300 K. Another order, even of nearly the same energy, can halve or double a heavy mass.", "Values are capped at 50 mₑ. A heavier mass is only rough, and the interpolation's noise can make it far too light.", "The remaining notes are on the crystal's structure and ground state.", "r²SCAN binds monovalent Cu in oxides too weakly against divalent Cu and the metal, by about 0.1 eV for each Cu atom in our test against measurement. So it makes Cu₂O unstable against CuO and Cu, though the real one is stable.", "The magnetic orders were compared without spin–orbit coupling, which is strong on Ir, and can change which is lowest.", "r²SCAN can choose the wrong magnetic order, or give one to a crystal that really has none."], "caution": "Some of these results are doubtful; see the notes after them.", "structure": {"cell": {"a": 5.35, "b": 5.89, "c": 7.047, "alpha": 98.02, "beta": 93.28, "gamma": 112.28}, "sites": [["Cu", "2i", 0.42, 0.8131, 0.3075], ["Ac", "2i", 0.3152, 0.6246, 0.7794], ["Ir", "1a", 0, 0, 0], ["Ir", "1b", 0, 0, 0.5], ["O", "2i", 0.0954, 0.7223, 0.4238], ["O", "2i", 0.1823, 0.0214, 0.7601], ["O", "2i", 0.219, 0.3528, 0.0777], ["O", "2i", 0.2953, 0.9096, 0.096], ["O", "2i", 0.3787, 0.2414, 0.4891]], "relaxed_in": "r²SCAN", "starting_structure": "a calculated one from the Alexandria database"}, "values": {"electron_mass_mₑ": 4.2, "electron_masses_by_direction_mₑ": {"at 8° from [10−1]": 2.7, "at 11° from b": 4.8, "at 21° from [101]": 8.0}, "electron_density_of_states_mass_mₑ": 6.8, "effective_density_of_conduction_states_at_300_K_per_cm3": 4.5e+20, "distance_to_the_next_conduction_band_of_its_spin_eV": 0.0, "hole_mass_mₑ": 2.4, "hole_masses_by_direction_mₑ": {"at 5° from [10−1]": 1.0, "at 21° from [101]": 3.8, "normal to the ac plane": "over 50"}, "hole_density_of_states_mass_mₑ": 4.7, "effective_density_of_valence_states_at_300_K_per_cm3": 2.6e+20, "distance_to_the_next_valence_band_of_its_spin_eV": 0.18}, "ground_state": {"method": "r²SCAN", "program": "dft", "energy_above_hull_meV_per_atom": 17, "magnetic_order": "antiferromagnetic"}, "notes_on_the_results": {"notes": ["Holes: 1.03 mₑ at 5° from [10−1], 3.75 at 21° from [101] and 120 normal to the ac plane, with a harmonic mean of 2.41. Their density-of-states mass, with all bands and valleys, is 4.75 mₑ. At the edge's own wavevector, the next band of its spin lies 0.28 eV lower. Among the states within 0.1 eV of the edge, that vertical distance falls to about 0.18 eV.", "The gap of these bands, 0.31 eV, is well under HSE06's, 1.49, but HSE06 can overstate the gaps of such compounds, so either may be the nearer.", "The real crystal may be a metal, without these band edges.", "The magnetic cell is twice as large as the crystal's primitive cell. That folds the bands, so the next band can be the same one, brought from another wavevector.", "The remaining notes are on the crystal's structure and ground state.", "The crystal's relaxation began in space group C2/c with 16 atoms in the primitive cell, and didn't keep that symmetry.", "Against the structure on which the magnetic orders were first compared, the lowest one's relaxation strains the crystal by up to 5.8% and shifts atoms by up to 0.77 Å.", "The ground state's band edges weren't searched for again with spin–orbit coupling, so its gap with that may be too wide.", "Without a U, the gap in r²SCAN of a compound with moments on an open d shell can be several times too narrow."]}, "run_times": {"this_property": ["r²SCAN single point with band energies, 6 runs (32 atoms, 96 k-points, spin-polarised): from 91 s (bands at 1 k-point) to 19 min (bands at 284 k-points) on 16 vCPUs (Intel Xeon), summing to 48 min.", "BoltzTraP2, band interpolation and Boltzmann transport (32 atoms, 16 bands, 582 irreducible k-points): 9 s on 4 vCPUs (AMD EPYC).", "Together these used 13 vCPU-hours."]}}